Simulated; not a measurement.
{"formula": "RbLiMnTe2", "space_group": "I-4m2", "property": "effective masses", "method": {"name": "r²SCAN+rVV10 without spin–orbit coupling or phonons, as the bare bands' conductivity masses, averaged over each edge's carriers at 300 K", "program": "The DFT code and BoltzTraP2 26.3.1", "known_error": "We have no test on magnets, whose masses depend strongly on the functional."}, "notes": ["A carrier's mass is the harmonic mean over directions.", "The distance to the next band is the least at one k-point, among the states within 0.1 eV of the edge.", "The masses are averaged over magnetic domains.", "Spin–orbit coupling on its heavy atoms can change the masses markedly.", "The moments are held in their order, which a real crystal may have lost at 300 K. Another order, even of nearly the same energy, can halve or double a heavy mass.", "The remaining notes are on the crystal's structure and ground state.", "Without a U, the gap in r²SCAN+rVV10 of a compound with moments on an open d shell can be several times too narrow.", "r²SCAN+rVV10 can choose the wrong magnetic order, or give one to a crystal that really has none."], "structure": {"cell": {"a": 4.481, "c": 14.982}, "sites": [["Rb", "2a", 0, 0, 0], ["Li", "2c", 0, 0.5, 0.25], ["Mn", "2d", 0, 0.5, 0.75], ["Te", "4e", 0, 0, 0.3563]], "relaxed_in": "r²SCAN+rVV10", "starting_structure": "a calculated one, made by putting other elements into a structure from the Materials Project or the Crystallography Open Database and relaxing it with the learned potential PET-OMat"}, "values": {"electron_mass_mₑ": 1.9, "electron_masses_by_direction_mₑ": {"in the ab plane": 1.3, "along c": 16}, "electron_density_of_states_mass_mₑ": 3.4, "effective_density_of_conduction_states_at_300_K_per_cm3": 1.6e+20, "distance_to_the_next_conduction_band_of_its_spin_eV": 0.02, "hole_mass_mₑ": 0.79, "hole_masses_by_direction_mₑ": {"in the ab plane": 1.3, "along c": 0.44}, "hole_density_of_states_mass_mₑ": 0.87, "effective_density_of_valence_states_at_300_K_per_cm3": 2e+19, "distance_to_the_next_valence_band_of_its_spin_eV": 0.46}, "ground_state": {"method": "r²SCAN+rVV10", "program": "dft", "energy_above_hull_meV_per_atom": 0, "magnetic_order": "antiferromagnetic"}, "notes_on_the_results": {"notes": ["The magnetic cell is twice as large as the crystal's primitive cell. That folds the bands, so the next band can be the same one, brought from another wavevector."]}, "run_times": {"this_property": ["r²SCAN+rVV10 single point with band energies, 7 runs (10 atoms, 144 k-points, spin-polarised): from 10 s (bands at 1 k-point) to 48 s (bands at 320 k-points) on 16 vCPUs (AMD EPYC), summing to 3.1 min.", "BoltzTraP2, band interpolation and Boltzmann transport (10 atoms, 14 bands, 530 irreducible k-points): 21 s on 4 vCPUs (AMD EPYC).", "Together these used 51 vCPU-minutes."]}}